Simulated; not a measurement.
{"series": "Capture at the (+2/+1) level of C_O in Hf₀.₅Zr₀.₅O₂ in hafnia's polar orthorhombic form, with Hf and Zr in alternate (001) planes, alone and with a neighbouring defect", "what_changes": "the neighbour", "about": "These values are gathered from the members' own records, and the series may have further members that aren't given here. A pair of members is compared in the methods that have both. The methods disagree on it if two put it in opposite orders, each by more than any stated margin, and it's otherwise too close to tell if one is within that margin. Signs are counted likewise. A percentage is null where the mean size is within the margin. Agreement between methods doesn't show that they're right.", "quantities": [{"quantity": "the level above the valence band, in eV", "methods_and_checks": ["DFT, in supercells of 120 to 224 sites, with the screened hybrid HSE06, r²SCAN with 1/ε∞ of exact exchange (DD-r²SCAN), the middle-range hybrid HISS and plain r²SCAN. Each has its own band edges and its own curves, along the line between the two charges' minima. A small v is a vacancy. HSE06's levels passed their lab check, missing 55 measured ones, mostly in Si, Ge and GaN, by 0.13 eV on average (10% of the gap), while HISS's and r²SCAN's failed it. HSE06's differences within a host missed by 0.14 eV, nearly their own mean size, its only three in oxides were about 0.4 eV too shallow, and no gate oxide or silicon nitride was checked."], "members": [{"member": "C_O–H_i", "note": "It lies on site 2 of O's 4 kinds (2 Hf and 1 Zr at a mean 2.11 Å in the crystal). +2 is never the stable charge. Its own record has further notes. In C_O–H_i(+2), C has left its site.", "HSE06": 2.37, "DD-r²SCAN": 2.77, "HISS": 2.96, "r²SCAN": 1.63}, {"member": "C_O–N_O", "note": "It lies on site 3 of O's 4 kinds (2 Hf and 2 Zr at a mean 2.19 Å in the crystal) and site 4 of O's 4 kinds (2 Hf and 2 Zr at a mean 2.19 Å in the crystal). +2 is never the stable charge.", "HSE06": 2.76, "DD-r²SCAN": 3.17, "HISS": 3.38, "r²SCAN": 2.01}, {"member": "C_O–F_O", "note": "It lies on site 1 of O's 4 kinds (1 Hf and 2 Zr at a mean 2.11 Å in the crystal) and site 2 of O's 4 kinds (2 Hf and 1 Zr at a mean 2.11 Å in the crystal). +2 is never the stable charge.", "HSE06": 2.87, "DD-r²SCAN": 3.29, "HISS": 3.52, "r²SCAN": 2.1}, {"member": "C_O–Mg_Hf", "note": "It lies on site 2 of O's 4 kinds (2 Hf and 1 Zr at a mean 2.11 Å in the crystal). +1 is never the stable charge. Its own record has further notes. In C_O–Mg_Hf(+2), C has left its site. In C_O–Mg_Hf(+1), C has left its site.", "HSE06": 3.65, "DD-r²SCAN": 3.93, "HISS": 4.23, "r²SCAN": 2.75}, {"member": "C_O–Ti_Hf", "note": "It lies on site 2 of O's 4 kinds (2 Hf and 1 Zr at a mean 2.11 Å in the crystal). +1 is never the stable charge. Its own record has further notes. In C_O–Ti_Hf(+2), C has left its site.", "HSE06": 3.56, "DD-r²SCAN": 3.78, "HISS": 4.18, "r²SCAN": 2.59}, {"member": "C_O–Ga_Hf", "note": "It lies on site 4 of O's 4 kinds (2 Hf and 2 Zr at a mean 2.19 Å in the crystal). +2 is never the stable charge. Its own record has further notes. In C_O–Ga_Hf(+2), C has left its site. In C_O–Ga_Hf(+1), C has left its site.", "HSE06": 2.84, "DD-r²SCAN": 3.26, "HISS": 3.48, "r²SCAN": 2.05}, {"member": "C_O–Y_Zr", "note": "It lies on site 4 of O's 4 kinds (2 Hf and 2 Zr at a mean 2.19 Å in the crystal). Its own record has further notes. In C_O–Y_Zr(+2), C has left its site. In C_O–Y_Zr(+1), C has left its site.", "HSE06": 3.04, "DD-r²SCAN": 3.46, "HISS": 3.68, "r²SCAN": 2.26}, {"member": "C_O–La_Hf", "note": "+2 is never the stable charge. Its own record has further notes. In C_O–La_Hf(+2), C has left its site.", "HSE06": 2.62, "DD-r²SCAN": 3.01, "HISS": 3.23, "r²SCAN": 1.82}], "agreement": {"margin": 0.03, "all methods": {"on_each_member's_sign": {"agree": 8, "disagree": 0}, "on_each_pair's_order": {"agree": 27, "disagree": 0, "too_close_to_tell": 1}}, "DD-r²SCAN against HSE06": {"on_each_member's_sign": {"agree": 8, "disagree": 0}, "on_each_pair's_order": {"agree": 27, "disagree": 0, "too_close_to_tell": 1}, "mean_absolute_difference_as_percent_of_the_mean_size": 12.5, "mean_absolute_difference_in_changes_between_members_as_percent_of_their_mean_size": 15.1}, "HISS against HSE06": {"on_each_member's_sign": {"agree": 8, "disagree": 0}, "on_each_pair's_order": {"agree": 27, "disagree": 0, "too_close_to_tell": 1}, "mean_difference": 0.619, "mean_absolute_difference_as_percent_of_the_mean_size": 20.9, "mean_absolute_difference_in_changes_between_members_as_percent_of_their_mean_size": 5.7}, "r²SCAN against HSE06": {"on_each_member's_sign": {"agree": 8, "disagree": 0}, "on_each_pair's_order": {"agree": 27, "disagree": 0, "too_close_to_tell": 1}, "mean_difference": -0.813, "mean_absolute_difference_as_percent_of_the_mean_size": 27.4, "mean_absolute_difference_in_changes_between_members_as_percent_of_their_mean_size": 16.9}}}, {"quantity": "the mean of the two charges' relaxation energies, in eV", "methods_and_checks": ["DFT, in supercells of 120 to 224 sites, with the screened hybrid HSE06, r²SCAN with 1/ε∞ of exact exchange (DD-r²SCAN), the middle-range hybrid HISS and plain r²SCAN. Each has its own band edges and its own curves, along the line between the two charges' minima. A small v is a vacancy. These missed their lab check: 20 in HSE06, mostly in GaN, were too large by 0.17 eV on average (53% of their mean), as an offset and not a factor, though changes within a host were good to 28%."], "members": [{"member": "C_O–H_i", "note": "It lies on site 2 of O's 4 kinds (2 Hf and 1 Zr at a mean 2.11 Å in the crystal). +2 is never the stable charge. Its own record has further notes. In C_O–H_i(+2), C has left its site.", "HISS": 1.18}, {"member": "C_O–N_O", "note": "It lies on site 3 of O's 4 kinds (2 Hf and 2 Zr at a mean 2.19 Å in the crystal) and site 4 of O's 4 kinds (2 Hf and 2 Zr at a mean 2.19 Å in the crystal). +2 is never the stable charge.", "HSE06": 1.16, "DD-r²SCAN": 1.18, "HISS": 1.25, "r²SCAN": 1.06}, {"member": "C_O–F_O", "note": "It lies on site 1 of O's 4 kinds (1 Hf and 2 Zr at a mean 2.11 Å in the crystal) and site 2 of O's 4 kinds (2 Hf and 1 Zr at a mean 2.11 Å in the crystal). +2 is never the stable charge.", "r²SCAN": 1.05}, {"member": "C_O–Mg_Hf", "note": "It lies on site 2 of O's 4 kinds (2 Hf and 1 Zr at a mean 2.11 Å in the crystal). +1 is never the stable charge. Its own record has further notes. In C_O–Mg_Hf(+2), C has left its site. In C_O–Mg_Hf(+1), C has left its site.", "DD-r²SCAN": 1.31, "HISS": 1.38, "r²SCAN": 1.15}, {"member": "C_O–Ti_Hf", "note": "It lies on site 2 of O's 4 kinds (2 Hf and 1 Zr at a mean 2.11 Å in the crystal). +1 is never the stable charge. Its own record has further notes. In C_O–Ti_Hf(+2), C has left its site.", "HSE06": 1.87, "DD-r²SCAN": 1.93, "HISS": 1.89, "r²SCAN": 1.76}, {"member": "C_O–Ga_Hf", "note": "It lies on site 4 of O's 4 kinds (2 Hf and 2 Zr at a mean 2.19 Å in the crystal). +2 is never the stable charge. Its own record has further notes. In C_O–Ga_Hf(+2), C has left its site. In C_O–Ga_Hf(+1), C has left its site.", "HSE06": 1.3, "DD-r²SCAN": 1.35, "HISS": 1.44}, {"member": "C_O–Y_Zr", "note": "It lies on site 4 of O's 4 kinds (2 Hf and 2 Zr at a mean 2.19 Å in the crystal). Its own record has further notes. In C_O–Y_Zr(+2), C has left its site. In C_O–Y_Zr(+1), C has left its site.", "DD-r²SCAN": 1.16, "r²SCAN": 1.06}, {"member": "C_O–La_Hf", "note": "+2 is never the stable charge. Its own record has further notes. In C_O–La_Hf(+2), C has left its site.", "HSE06": 1.28, "DD-r²SCAN": 1.31, "HISS": 1.39}]}, {"quantity": "the classical barrier to capturing an electron, in eV, where the level is in the gap and the curves give one under 2.5", "methods_and_checks": ["DFT, in supercells of 120 to 224 sites, with the screened hybrid HSE06, r²SCAN with 1/ε∞ of exact exchange (DD-r²SCAN), the middle-range hybrid HISS and plain r²SCAN. Each has its own band edges and its own curves, along the line between the two charges' minima. A small v is a vacancy. These missed their lab check: half of 16 in HSE06 were 0.12 to 2.3 eV where the measured activation energy is under 0.09, so a high one doesn't show that the real capture is slow."], "members": [{"member": "C_O–H_i", "note": "It lies on site 2 of O's 4 kinds (2 Hf and 1 Zr at a mean 2.11 Å in the crystal). +2 is never the stable charge. Its own record has further notes. In C_O–H_i(+2), C has left its site."}, {"member": "C_O–N_O", "note": "It lies on site 3 of O's 4 kinds (2 Hf and 2 Zr at a mean 2.19 Å in the crystal) and site 4 of O's 4 kinds (2 Hf and 2 Zr at a mean 2.19 Å in the crystal). +2 is never the stable charge."}, {"member": "C_O–F_O", "note": "It lies on site 1 of O's 4 kinds (1 Hf and 2 Zr at a mean 2.11 Å in the crystal) and site 2 of O's 4 kinds (2 Hf and 1 Zr at a mean 2.11 Å in the crystal). +2 is never the stable charge."}, {"member": "C_O–Mg_Hf", "note": "It lies on site 2 of O's 4 kinds (2 Hf and 1 Zr at a mean 2.11 Å in the crystal). +1 is never the stable charge. Its own record has further notes. In C_O–Mg_Hf(+2), C has left its site. In C_O–Mg_Hf(+1), C has left its site. DD-r²SCAN's and HISS's rest on an extended curve."}, {"member": "C_O–Ti_Hf", "note": "It lies on site 2 of O's 4 kinds (2 Hf and 1 Zr at a mean 2.11 Å in the crystal). +1 is never the stable charge. Its own record has further notes. In C_O–Ti_Hf(+2), C has left its site. DD-r²SCAN's and HISS's rest on an extended curve. In HSE06 and r²SCAN the carrier moves to other atoms on the way to the conduction band, and the curves follow it.", "DD-r²SCAN": 0.03, "HISS": 0.04, "r²SCAN": 0.03}, {"member": "C_O–Ga_Hf", "note": "It lies on site 4 of O's 4 kinds (2 Hf and 2 Zr at a mean 2.19 Å in the crystal). +2 is never the stable charge. Its own record has further notes. In C_O–Ga_Hf(+2), C has left its site. In C_O–Ga_Hf(+1), C has left its site."}, {"member": "C_O–Y_Zr", "note": "It lies on site 4 of O's 4 kinds (2 Hf and 2 Zr at a mean 2.19 Å in the crystal). Its own record has further notes. In C_O–Y_Zr(+2), C has left its site. In C_O–Y_Zr(+1), C has left its site."}, {"member": "C_O–La_Hf", "note": "+2 is never the stable charge. Its own record has further notes. In C_O–La_Hf(+2), C has left its site."}]}, {"quantity": "the classical barrier to capturing a hole, in eV, where the level is in the gap and the curves give one under 2.5", "methods_and_checks": ["DFT, in supercells of 120 to 224 sites, with the screened hybrid HSE06, r²SCAN with 1/ε∞ of exact exchange (DD-r²SCAN), the middle-range hybrid HISS and plain r²SCAN. Each has its own band edges and its own curves, along the line between the two charges' minima. A small v is a vacancy. These missed their lab check: half of 16 in HSE06 were 0.12 to 2.3 eV where the measured activation energy is under 0.09, so a high one doesn't show that the real capture is slow."], "members": [{"member": "C_O–H_i", "note": "It lies on site 2 of O's 4 kinds (2 Hf and 1 Zr at a mean 2.11 Å in the crystal). +2 is never the stable charge. Its own record has further notes. In C_O–H_i(+2), C has left its site."}, {"member": "C_O–N_O", "note": "It lies on site 3 of O's 4 kinds (2 Hf and 2 Zr at a mean 2.19 Å in the crystal) and site 4 of O's 4 kinds (2 Hf and 2 Zr at a mean 2.19 Å in the crystal). +2 is never the stable charge."}, {"member": "C_O–F_O", "note": "It lies on site 1 of O's 4 kinds (1 Hf and 2 Zr at a mean 2.11 Å in the crystal) and site 2 of O's 4 kinds (2 Hf and 1 Zr at a mean 2.11 Å in the crystal). +2 is never the stable charge. DD-r²SCAN's and r²SCAN's rest on an extended curve."}, {"member": "C_O–Mg_Hf", "note": "It lies on site 2 of O's 4 kinds (2 Hf and 1 Zr at a mean 2.11 Å in the crystal). +1 is never the stable charge. Its own record has further notes. In C_O–Mg_Hf(+2), C has left its site. In C_O–Mg_Hf(+1), C has left its site."}, {"member": "C_O–Ti_Hf", "note": "It lies on site 2 of O's 4 kinds (2 Hf and 1 Zr at a mean 2.11 Å in the crystal). +1 is never the stable charge. Its own record has further notes. In C_O–Ti_Hf(+2), C has left its site."}, {"member": "C_O–Ga_Hf", "note": "It lies on site 4 of O's 4 kinds (2 Hf and 2 Zr at a mean 2.19 Å in the crystal). +2 is never the stable charge. Its own record has further notes. In C_O–Ga_Hf(+2), C has left its site. In C_O–Ga_Hf(+1), C has left its site."}, {"member": "C_O–Y_Zr", "note": "It lies on site 4 of O's 4 kinds (2 Hf and 2 Zr at a mean 2.19 Å in the crystal). Its own record has further notes. In C_O–Y_Zr(+2), C has left its site. In C_O–Y_Zr(+1), C has left its site."}, {"member": "C_O–La_Hf", "note": "+2 is never the stable charge. Its own record has further notes. In C_O–La_Hf(+2), C has left its site.", "r²SCAN": 0.09}]}]}